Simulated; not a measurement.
{"formula": "BaH2At", "space_group": "Fmmm", "property": "relaxed structure and formation energy", "method": {"name": "r²SCAN+rVV10", "program": "our DFT code", "known_error": "On layered crystals in our tests, it missed measured formation enthalpies by 0.08 eV per atom and volumes by 1.9% on average."}, "notes": ["A learned potential took the relaxation's first steps, and DFT finished it. No distortion of lower symmetry was looked for, except any that an order of spins or orbitals brings, so the crystal may be unstable against one.", "The values with spin–orbit coupling rest on a further run, with no atom moved. All the others leave it out. In our tests on six compounds, our DFT code and VASP differed by 0.01 eV per atom on average in the coupling's effect on the formation energy.", "The hull is built from a list of measured and predicted phases of these elements, in the same method. Most of those were relaxed by a learned potential and then loosely by DFT, which in a few left the potential's cell as it was.", "The formation energy leaves out zero-point energy, which matters with so much hydrogen.", "A label such as H1 counts that element's sites, in the structure's order.", "The formation energy is relative to bcc Ba, H₂ molecules and solid At₂ (a calculated form, as the solid has never been made).", "Nearly all the compounds of At from which the hull is built are copies of like elements' compounds, so a missing competing phase is likelier than usual.", "Spin–orbit coupling, left out unless a result names it, is strong in At. In our r²SCAN tests it raised four astatides' formation energies by 0.2 eV per At atom, lowered KAtF₄'s by as much, and narrowed the astatides' gaps by up to 0.9 eV.", "Astatine has no stable isotope, so this crystal is radioactive.", "The gap in r²SCAN+rVV10 is typically 20 to 30% too narrow, by our tests.", "With spin–orbit coupling a gap in r²SCAN+rVV10 is usually too narrow, so it needn't be nearer the real one than the gap without."], "values": {"formation_energy_eV_per_atom": -0.972, "energy_above_hull_meV_per_atom": 25, "band_gap_eV": 3.24, "gap_is_direct": false, "least_direct_gap_eV": 3.31, "density_g_per_cm3": 5.41, "volume_Å3_per_atom": 26.79, "magnetic_order": "none", "formation_energy_with_spin_orbit_eV_per_atom": -0.918, "band_gap_with_spin_orbit_eV": 2.84, "least_direct_gap_with_spin_orbit_eV": 2.88, "dimensions_of_bonding": 2, "is_polar": false, "nearest_neighbours_Å": {"H–H": 0.75, "Ba–H": 2.68, "H–At": 3.58}, "neighbours": {"Ba": "4 H at 2.68 Å and 4 At at 3.63 Å [1 more At at 4.19 Å]", "H1": "4 Ba at 2.68 Å", "H2": "1 H at 0.75 Å", "At": "6 H (2 at 3.58 and 4 at 3.69 Å) and 4 Ba at 3.63 Å"}, "lowest_mixture_of_other_formulas": [{"formula": "BaHAt", "space_group": "P4/nmm", "share_of_atoms": 0.75, "formation_energy_eV_per_atom": -1.329, "structure_is_by_analogy": true}, {"formula": "H2", "space_group": "I4/mmm", "share_of_atoms": 0.25, "formation_energy_eV_per_atom": -0.004, "structure_is_from": "the Materials Project"}], "energy_above_that_mixture_meV_per_atom": 25}, "structure": {"cell": {"a": 6.571, "b": 6.587, "c": 19.809}, "sites": [["Ba", "8i", 0, 0, 0.1832], ["H", "8f", 0.25, 0.25, 0.25], ["H", "8g", 0.057, 0, 0], ["At", "8i", 0, 0, 0.3945]], "relaxed_in": "r²SCAN+rVV10", "before_relaxation": {"source": "a guess, made by putting other elements into another crystal's structure, with its cell estimated from like compounds, by learned potentials and a fit to DFT's volumes", "space_group": "Cm", "cell": {"a": 6.638, "b": 6.656, "c": 10.715, "beta": 107.28}, "sites": [["Ba", "2a", 0, 0, 0], ["Ba", "2a", 0.3741, 0, 0.7388], ["H", "2a", 0.1288, 0, 0.3649], ["H", "2a", 0.2399, 0, 0.3613], ["H", "4b", 0.1866, 0.2504, 0.8691], ["At", "2a", 0.5762, 0, 0.1575], ["At", "2a", 0.7982, 0, 0.5797]]}}, "notes_on_the_results": {"notes": ["The crystal's relaxation began in space group Cm with 8 atoms in the primitive cell, and ended within 0.03 Å of the higher symmetry of space group Fmmm.", "Through its 4 H, Ba shares a face with 1 At, edges with 4 Ba and 4 At, and corners with 4 Ba (Ba–H–Ba 121°) and 4 At. Through its 6 H, At shares a face with 1 Ba, edges with 4 Ba and 5 At, and corners with 4 Ba and 4 At (At–H–At 78°).", "The strongest bonds, judged by their lengths, form layers and separate H₂ groups, and the shortest contact between those is H–At at 3.58 Å.", "No other structure of this formula was found to lie lower.", "No moments survive from a start with parallel spins.", "The band gap is indirect, from a point near k = (0.02, 0.21, 1) to Γ. The least direct gap lies at the zone-boundary point k = (0, 0, 1). Here k is in the reciprocal axes of the conventional cell."]}, "run_times": {"relaxation_and_ground_state": ["The learned potential PET-MAD, first guess at the structure, which DFT may not use (8 atoms): 8 s on 4 vCPUs (AMD EPYC).", "Our DFT code, r²SCAN+rVV10 single point, 2 runs (8 atoms): 13 s (24 k-points) and 94 s (48 k-points, spin-polarised) on 4 vCPUs (Intel Xeon).", "Our DFT code, r²SCAN+rVV10 relaxation, unconverged (8 atoms, 48 k-points, 30 steps): 15 min on 4 vCPUs (Intel Xeon).", "Our DFT code, r²SCAN+rVV10 relaxation (8 atoms, 48 k-points, 2 steps): 57 s on 4 vCPUs (Intel Xeon).", "Our DFT code, r²SCAN+rVV10 relaxation (8 atoms, 180 k-points, 9 steps): 41 s on 16 vCPUs (AMD EPYC).", "Our DFT code, r²SCAN+rVV10 single point with band energies (8 atoms, 48 k-points, bands at 105 k-points): 12 s on 16 vCPUs (AMD EPYC).", "Our DFT code, r²SCAN+rVV10 single point with band energies, 3 runs (8 atoms, 48 k-points): from 25 s (bands at 15 k-points) to 32 s (bands at 35 k-points) on 4 vCPUs (Intel Xeon), summing to 83 s.", "Our DFT code, r²SCAN+rVV10+SOC single point with band energies, 2 runs (8 atoms, 24 k-points): 29 s (bands at 12 k-points) and 57 s (with a search for the band edges over many further k-points) on 16 vCPUs.", "Together these used 1.9 vCPU-hours."]}}